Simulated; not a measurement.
{"formula": "HgCdSe2", "space_group": "Pmn2_1", "property": "vacancy", "of": {"defect": "Cd vacancy", "charge": 0}, "method": {"name": "r²SCAN+rVV10 supercell, relaxed in a fixed cell", "program": "dft", "known_error": "In 25 pure metals the vacancy's energy was 0.3 eV from the measured one on average and up to 1.1 eV off, and five vacancies other than O's in compounds with a gap were 0.2 to 1.1 eV too low; no alloy or metallic compound was checked, and of magnetic compounds only two oxides, whose O vacancies were 0.3 and 0.9 eV too high."}, "notes": ["It is in a supercell of 64 atoms that repeats every 13.5 Å.", "In the compound the chemical potential of Cd is at most its element's, and wherever it is lower, the vacancy costs less by as much.", "This functional tends to spread holes that may really be localised, with a distortion and a deep level, and no starting structure was made to localise a single one.", "Only the neutral defect was calculated, though in a crystal with a gap a charged one may cost less.", "The values leave out spin–orbit coupling.", "The remaining notes are on the crystal's structure and ground state.", "The ground state's two gaps alone don't show whether spin–orbit coupling has inverted the bands."], "caution": "Some of these results are doubtful; see the notes after them.", "values": {"formation_energy_with_its_atom_put_in_its_element_eV": 3.01, "the_same_with_no_atom_moved_eV": 3.7, "element_as": "hcp Cd (space group P6_3/mmc)", "change_of_net_moment_muB": 0.0}, "structure": {"cell": {"a": 4.334, "b": 7.478, "c": 7.086}, "sites": [["Hg", "2a", 0, 0.085, 0], ["Cd", "2a", 0, 0.4171, 0.4987], ["Se", "2a", 0, 0.0841, 0.6236], ["Se", "2a", 0, 0.4206, 0.1254]], "relaxed_in": "r²SCAN+rVV10", "starting_structure": "a calculated one from the Alexandria database"}, "ground_state": {"method": "r²SCAN+rVV10", "program": "dft", "energy_above_hull_meV_per_atom": 18, "magnetic_order": "none"}, "notes_on_the_results": {"notes": ["Relaxing moves the nearest atoms: 4 Se by 0.31 Å inwards on average.", "The crystal's gap in r²SCAN+rVV10 is 0.15 eV, and the vacancy leaves 2.0 holes in the valence band or near it. Electrons or holes crowd the band of so small a cell, and an estimate of that, 0.23 eV, has been taken off the energy. Even so, the vacancy's energy can lie 0.5 eV from a lone one's.", "A learned potential (PET-OMat) gave DFT its first guess. It also pushed the atoms around this vacancy to look for other minima, and the lowest that it reached in that way led DFT to a higher form. From the undistorted crystal, DFT reached the same energy. Four further starting structures for DFT had a new bond between two of the vacancy's anions. Those gave no clearly lower form. Also relaxed: the same site from a pushed guess, 0.01 eV higher, but 0.22 eV lower without our estimates for crowded bands (its largest move is Se's 1.05 Å and its shortest new contact is Se–Se at 2.40 Å); the same site from a starting structure with bonded anions, 0.38 eV higher (its largest move is Se's 1.47 Å and its shortest new contact is Se–Se at 2.42 Å); the same site from a starting structure with bonded anions, 0.46 eV higher (its largest move is Se's 0.97 Å and its shortest new contact is Se–Se at 2.40 Å). A hybrid might put the form with bonded anions lowest, since a functional without exact exchange favours holes that are spread out. HSE with 34.5% exact exchange and spin–orbit coupling puts the Te–Te pair of CdTe's Cd vacancy 0.52 eV under the tetrahedral form (Kavanagh et al., arXiv:2103.00984).", "The remaining notes are on the crystal's structure and ground state.", "In r²SCAN+rVV10, a gap as narrow as this crystal's is often half the real one, or less."]}, "run_times": {"this_property": ["The learned potential PET-OMat, relaxations of a supercell with a vacancy (63 atoms, 1 defect position): 71 s on 16 vCPUs (AMD EPYC).", "r²SCAN+rVV10 relaxation in a fixed cell, 8 runs (8 k-points): from 51 s (63 atoms, 5 steps) to 4.5 min (63 atoms, 18 steps) on 16 vCPUs, summing to 15 min.", "r²SCAN+rVV10 single point, 17 runs (63 atoms): from 35 s (8 k-points) to 3.0 min (8 k-points, spin-polarised) on 16 vCPUs, summing to 24 min.", "r²SCAN+rVV10 single point, 2 runs (8 atoms): 13 s (64 k-points) and 22 s (216 k-points) on 4 vCPUs (AMD EPYC).", "Together these used 11 vCPU-hours.", "Its runs, timed or not, include those on the perfect crystal, but not any shared ones behind its element's energy."]}}